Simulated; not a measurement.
{"formula": "BaNi(SO4)2", "space_group": "C2/m", "property": "phonon spectrum", "method": {"name": "harmonic phonons by finite displacements in r²SCAN+U", "program": "The DFT code for the forces and phonopy 4.13 for the interpolation, with our own scripts for the force constants and sums", "known_error": "In our tests of r²SCAN on magnetic insulators, mostly with a U, the highest optical frequency at Γ, without any longitudinal shift, was typically 1% from the measured one and at worst 35% (17 crystals), and the entropy, which lacks the spins' part, up to 22% too low (4)."}, "notes": ["The force constants are from frozen waves at 8 distinct wavevectors, on a superlattice that is at least 9 Å across.", "Its magnetic state has less symmetry than its space group, as has any distortion that comes with it, which can split modes, and where it makes two kinds of one named point, the softer is listed.", "The LO–TO splitting is from Born charges and ε∞ found by perturbation theory with PBEsol+U, on the crystal as relaxed in PBEsol+U, with a U of 6.2 eV on Ni, so the longitudinal modes and the highest frequency are less sure than the rest.", "The optical frequencies at Γ are without the shift of the longitudinal modes.", "The sums over the modes are given whether or not the crystal survives to each temperature, and leave out anharmonicity, thermal expansion and the spins' part.", "On a superlattice under 10 Å across the displacements at 0 K may be off by 5% or more.", "An instability between the calculated wavevectors could be missed, as could a weak one to a uniform strain.", "The Debye temperature is that of a Debye spectrum with the same mean frequency, and can lie far from the usual one, which rests on the sound waves.", "Wavevectors q are in the reciprocal axes of the conventional cell.", "The remaining notes are on the crystal's structure and ground state.", "In our tests on oxides of divalent Mn or Ni, the gap in r²SCAN with a U was mostly too narrow, by up to 1.8 eV.", "r²SCAN+U can choose the wrong magnetic order, or give one to a crystal that really has none."], "caution": "Some of these results are doubtful; see the notes after them.", "structure": {"cell": {"a": 8.174, "b": 5.219, "c": 7.735, "beta": 95.56}, "sites": [["Ba", "2a", 0, 0, 0], ["Ni", "2c", 0, 0, 0.5], ["S", "4i", 0.375, 0, 0.7051], ["O", "4i", 0.2444, 0, 0.5641], ["O", "4i", 0.3157, 0, 0.8813], ["O", "8j", 0.02, 0.268, 0.3053]], "relaxed_in": "r²SCAN+U (U = 2.4 eV on Ni)", "starting_structure": "a calculated one from the Alexandria database"}, "values": {"has_imaginary_modes": false, "highest_frequency_cm-1": 1285, "optical_frequencies_at_gamma_cm-1": [66, 67, 103, 108, 136, 146, 157, 161, 188, 199, 233, 235, 246, 295, 321, 439, 441, 482, 486, 584, 590, 595, 597, 661, 671, 995, 1002, 1048, 1051, 1055, 1092, 1205, 1247], "highest_longitudinal_frequency_at_gamma_cm-1": 1285, "frequencies_at_zone_boundary_cm-1": {"q = (1, 0, 1/2)": [29, 85, 89, 92, 118, 136, 139, 144, 148, 159, 184, 184, 209, 225, 238, 245, 251, 305, 426, 453, 469, 501, 587, 592, 597, 600, 661, 677, 996, 999, 1053, 1066, 1074, 1107, 1247, 1253], "q = (0, 0, 1/2)": [35, 48, 51, 62, 102, 102, 103, 107, 140, 155, 178, 184, 203, 227, 240, 255, 295, 343, 437, 444, 484, 485, 586, 590, 595, 597, 670, 681, 998, 1002, 1045, 1058, 1088, 1089, 1247, 1255], "q = (1/2, 1/2, 0)": [46, 60, 83, 99, 113, 120, 126, 151, 172, 176, 196, 216, 220, 226, 228, 250, 259, 307, 431, 433, 486, 501, 581, 591, 604, 606, 658, 669, 992, 994, 1062, 1064, 1082, 1136, 1217, 1255], "q = (1, 0, 0)": [49, 63, 94, 98, 121, 122, 132, 140, 158, 166, 183, 190, 208, 225, 238, 250, 250, 300, 437, 440, 472, 499, 588, 592, 597, 600, 670, 670, 995, 999, 1055, 1063, 1090, 1092, 1242, 1264], "q = (1/2, 1/2, 1/2)": [58, 72, 85, 98, 109, 125, 136, 146, 168, 176, 185, 212, 220, 226, 230, 250, 259, 308, 432, 434, 492, 496, 580, 591, 600, 608, 660, 668, 991, 995, 1059, 1066, 1106, 1116, 1213, 1255]}, "dispersion_cm-1": {"(ζ, 0, 0)": {"ζ = 0": [0, 0, 0, 66, 81, 103, 108, 146, 146, 157, 161, 192, 199, 233, 235, 268, 295, 331, 439, 445, 482, 486, 590, 591, 595, 597, 663, 671, 996, 1002, 1048, 1055, 1080, 1092, 1247, 1267], "ζ = 1/2*": [32, 49, 71, 82, 106, 108, 124, 138, 147, 163, 177, 193, 195, 221, 246, 248, 284, 311, 438, 444, 476, 494, 588, 589, 595, 603, 663, 674, 995, 1002, 1051, 1060, 1086, 1096, 1236, 1270], "ζ = 1": [49, 63, 94, 98, 121, 122, 132, 140, 158, 166, 183, 190, 208, 225, 238, 250, 250, 300, 437, 440, 472, 499, 588, 592, 597, 600, 670, 670, 995, 999, 1055, 1063, 1090, 1092, 1242, 1264]}, "(0, ζ, 0)": {"ζ = 0": [0, 0, 0, 67, 87, 103, 109, 136, 146, 157, 161, 188, 206, 233, 246, 291, 295, 321, 439, 441, 482, 486, 584, 590, 595, 606, 661, 671, 995, 1002, 1048, 1051, 1092, 1171, 1205, 1247], "ζ = 1/2*": [46, 77, 79, 103, 125, 125, 144, 147, 162, 164, 196, 202, 212, 228, 234, 259, 269, 298, 432, 435, 485, 501, 578, 589, 601, 609, 661, 666, 992, 993, 1065, 1072, 1077, 1145, 1219, 1244], "ζ = 1": [49, 63, 94, 98, 121, 122, 132, 140, 158, 166, 183, 190, 208, 225, 238, 250, 250, 300, 437, 440, 472, 499, 588, 592, 597, 600, 670, 670, 995, 999, 1055, 1063, 1090, 1092, 1242, 1264]}, "(0, 0, ζ)": {"ζ = 0": [0, 0, 0, 66, 67, 103, 108, 146, 155, 157, 161, 196, 199, 233, 235, 256, 295, 342, 439, 442, 482, 486, 586, 590, 595, 597, 671, 679, 998, 1002, 1048, 1055, 1084, 1092, 1247, 1251], "ζ = 1/4*": [27, 29, 57, 61, 63, 103, 107, 136, 145, 157, 168, 192, 201, 230, 238, 255, 295, 342, 438, 443, 483, 486, 586, 590, 595, 597, 670, 680, 998, 1002, 1046, 1057, 1085, 1091, 1247, 1253], "ζ = 1/2": [35, 48, 51, 62, 102, 102, 103, 107, 140, 155, 178, 184, 203, 227, 240, 255, 295, 343, 437, 444, 484, 485, 586, 590, 595, 597, 670, 681, 998, 1002, 1045, 1058, 1088, 1089, 1247, 1255]}}, "density_of_states": {"bin_width_cm-1": 100, "percent_of_modes": [11, 21, 15, 2, 11, 8, 9, 0, 0, 5, 9, 3, 6]}, "mean_frequency_cm-1": 482, "mean_frequency_by_element_cm-1": {"Ba": 90, "Ni": 216, "S": 690, "O": 512}, "debye_temperature_of_the_mean_frequency_K": 925, "widest_gap_cm-1": 309, "branch_groups": [{"branches": 18, "range_cm-1": [0, 345], "kinetic_energy_percent": {"O": 56, "Ba": 17, "Ni": 16, "S": 11}}, {"branches": 2, "range_cm-1": [426, 453], "kinetic_energy_percent": {"O": 98}}, {"branches": 2, "range_cm-1": [469, 503], "kinetic_energy_percent": {"O": 99}}, {"branches": 4, "range_cm-1": [578, 610], "kinetic_energy_percent": {"O": 75, "S": 24}}, {"branches": 2, "range_cm-1": [657, 682], "kinetic_energy_percent": {"O": 78, "S": 21}}, {"branches": 2, "range_cm-1": [991, 1003], "kinetic_energy_percent": {"O": 97}}, {"branches": 4, "range_cm-1": [1045, 1171], "kinetic_energy_percent": {"O": 56, "S": 44}}, {"branches": 2, "range_cm-1": [1205, 1285], "kinetic_energy_percent": {"O": 59, "S": 41}}], "zero_point_energy_meV_per_atom": 89.6, "vibrational_free_energy_meV_per_atom": {"50 K": 89, "100 K": 87, "200 K": 77, "298 K": 60, "600 K": -22, "1000 K": -183}, "vibrational_entropy_J_per_K_mol_atoms": {"50 K": 1.9, "100 K": 6.0, "200 K": 13.3, "298 K": 19.3, "600 K": 32.6, "1000 K": 44.2}, "isochoric_heat_capacity_J_per_K_mol_atoms": {"50 K": 3.7, "100 K": 8.1, "200 K": 13.2, "298 K": 16.5, "600 K": 21.5, "1000 K": 23.5}, "isochoric_specific_heat_at_298_K_J_per_g_K": 0.509, "mean_on_site_force_constant_N_per_m": {"Ba": 88, "Ni": 194, "S": 1241, "O": 368}, "rms_displacement_along_one_axis_at_298_K_Å": null, "rms_displacement_along_one_axis_at_0_K_Å": {"Ba": 0.041, "Ni": 0.042, "S": 0.042, "O": 0.063}, "rms_displacement_by_axis_at_298_K_Å": null}, "ground_state": {"method": "r²SCAN+U", "program": "dft", "energy_above_hull_meV_per_atom": 16, "magnetic_order": "antiferromagnetic"}, "notes_on_the_results": {"notes": ["The zone's boundary is listed only where a wave doubles the cell. The softest mode there has 71% of its kinetic energy on Ba and 27% on O, and moves the atoms mostly along b. Ba moves furthest.", "In the interpolation, a few waves near zero frequency give 16% of the atoms' mass-weighted mean square displacement when warm. So the displacements at 298 K are unsettled and may be far off, and those at 0 K and the sums at 50 to 200 K are less sure than the rest.", "The forces are those of its calculated antiferromagnetic order at 0 K.", "The dispersion's lines are in the reciprocal axes of the conventional cell, and run from Γ up to the wave that doubles the primitive cell. A point with * is interpolated, which is least sure for the lowest branches, and can make a real mode imaginary. At ζ = 0 the longitudinal modes have their shift for that direction. On a superlattice under 10 Å across, a low mode with * can be off by half or more, as one was in our test of HfVGe. The moments make some equivalent directions unlike. Each line is only one of those, and its indices don't say which. Here the interpolation may well make the lowest modes too soft."]}, "run_times": {"this_property": ["r²SCAN+U single point, 178 runs (spin-polarised): from 16 s (24 atoms, 48 k-points) to 57 s (48 atoms, 24 k-points) on 16 vCPUs (AMD EPYC), summing to 1.8 h.", "PBEsol+U single point, 2 runs (24 atoms, spin-polarised): 11 s (45 k-points) and 23 s (128 k-points) on 16 vCPUs (AMD EPYC).", "PBEsol+U relaxation (24 atoms, 45 k-points, spin-polarised, 7 steps): 18 s on 16 vCPUs (AMD EPYC).", "PBEsol+U single point with band energies, 3 runs (24 atoms, 128 k-points, spin-polarised): from 21 s (bands at 15 k-points) to 47 s (bands at 146 k-points) on 16 vCPUs (AMD EPYC), summing to 97 s.", "PBEsol+U DFPT permittivity and Born charges with their ground state (24 atoms, 45 k-points, further k-points of its own for the field's response, spin-polarised): 43 s on 16 vCPUs (AMD EPYC).", "phonopy, phonon spectrum and thermal properties from given force constants (12 atoms): 6 s on 4 vCPUs (AMD EPYC).", "phonopy, phonon density of states from given force constants (12 atoms): 3 s on 4 vCPUs (AMD EPYC).", "phonopy, phonon dispersion from given force constants (12 atoms): 2 s on 4 vCPUs (AMD EPYC).", "Together these used 29 vCPU-hours."]}}